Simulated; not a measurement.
{"material": "amorphous SiO₂/largely crystalline HfO₂ with an oxide layer of 50% Gd and 50% La", "family": "dipole layers between amorphous silica and largely crystalline hafnia", "design": {"dopant": "La", "codopant": "Gd", "share": 50}, "added_cations_1e14_per_cm2": {"Gd": 3.63, "La": 3.63}, "method": "Learned potentials made this structure. NEP89 quenched the two films, and PET-MAD relaxed them, and then, with every mass set to 25 u, melted the middle of the stack at 5000 K, held it at 3200 K for 4.5 ps, cooled it to 1400 K in 9 ps and then to 100 K, and relaxed it. r²SCAN in VASP at 420 eV (PAW, Γ point, dipole correction) then relaxed it for up to 12 steps, towards 0.12 eV/Å. Atoms tagged 0 stayed where the potentials put them, and those tagged 2 moved as one body. A threshold shift is the vacuum step of a blank, which is the same stack with a layer of HfO₂, less this stack's. The learned potential is poor for open 4f shells, so it melted Y in place of Gd, and only the DFT relaxation tells the two apart. There Gd is trivalent, with its 4f electrons held in the core, so their levels are left out of the gap. Our DFT code has no PAW file of Eu, Gd or Yb with 4f in the core, so VASP calculated these cells. The undoped ones are our DFT code's.", "check_against_measurements": "This method missed its check: for six elements, differences between mean shifts were 0.32 V off, where 0.25 was allowed and predicting no change gives 0.44. That supports a large change's direction, and not its size. The other quantities are unchecked. Measured with Gd alone, in other stacks: about −0.35 V from a cap of unknown dose, though +0.11 V without the gate's silicon overlayer (Caraveo-Frescas et al., Applied Physics Letters, 2012).", "limits": "There is no silicon channel, gate metal or fixed charge, and the layer was put at the interface by hand. The potentials have no explicit long-range electrostatics. PET-MAD's energies favour large dipoles more than r²SCAN's do, so it probably exaggerates differences between layers. The slab's free faces can set its gap. The melt's height is fixed by an assumed volume for each oxide, which the added thickness mostly repeats.", "note": "This is one small glass. Its step scatters from glass to glass by 0.6 to 1.2 V, depending on the layer, so only the mean of many is a prediction. A state's shares are of its weight inside VASP's PAW spheres, and another division would give other shares.", "zero_of_the_shifts": "The blank only adds HfO₂ to HfO₂, which should shift nothing, yet its vacuum step lies 0.26 ± 0.05 V from that of the stack with no layer, for an unknown cause. So the zero of these shifts is unsure by about that much, and those from the blank were mostly more negative than the measured ones.", "threshold_shift_of_all_cells_V": {"mean": -0.617, "standard_error": 0.077, "cells": 128, "mean_from_the_stack_with_no_layer": -0.352}, "r2SCAN": {"vacuum_step_hafnia_less_silica_eV": 0.17, "slab_gap_eV": 3.863, "highest_filled_state_shares": {"O": 0.95, "Si": 0.0, "Hf": 0.05, "Gd": 0.0, "La": 0.0}, "lowest_empty_state_shares": {"O": 0.56, "Si": 0.35, "Hf": 0.0, "Gd": 0.08, "La": 0.01}, "threshold_shift_V": -1.539, "largest_force_left_eV_per_angstrom": 0.268, "dopants": {"Gd": {"effective_coordination_number": 5.07, "oxygen_bond_angstrom": 2.276, "share_of_its_oxygens_on_Si": 0.53, "share_of_its_oxygens_on_Hf": 0.35}, "La": {"effective_coordination_number": 5.18, "oxygen_bond_angstrom": 2.417, "share_of_its_oxygens_on_Si": 0.19, "share_of_its_oxygens_on_Hf": 0.69}}, "Si_O_Si_bridges": 44, "oxygens_on_one_Si": 8, "O_O_bonds": 0}, "structure_from_the_learned_potentials": {"cell_angstrom": [10.5, 10.5, 29.0], "elements": "O O Si O O O O Si Si O O Si O O O Si O O Si Si Si O O Si O O O Si O O Si Si O O O O O Si Si O O O Si Si O O Si O O Si O O O O O O O O O Si O Si Si O O O O Si Si O O Si Hf O O O Hf Hf O O O Hf O Hf O Hf Hf O O Hf Hf O O O O Hf O O O O Hf Hf O Hf Hf O O O O O O O O O Hf Hf Hf Hf O O O O O Hf O O Hf O O O O Hf O O O Hf Hf O O O Hf O O O O O O Gd O Gd O O La O O Gd La La La Gd O O O O", "tags": "10001011101011000110110111110011001110110101000100010101111001010000100011221212111121222222212221121212211211221112122212211111111212221122122111111111111111111111", "positions_angstrom": [[0.258, 1.606, 12.198], [0.514, 7.755, 7.815], [7.578, 5.099, 5.853], [5.448, 2.96, 7.207], [7.025, 7.924, 11.847], [6.96, 9.418, 5.636], [6.281, 10.299, 11.988], [10.35, 2.974, 13.024], [3.086, 0.264, 9.351], [1.35, 4.02, 5.269], [5.991, 6.688, 16.884], [0.034, 3.964, 6.253], [1.853, 0.677, 10.283], [10.224, 0.058, 14.724], [3.249, 5.728, 5.499], [6.077, 6.374, 8.107], [7.47, 6.648, 5.279], [10.079, 5.924, 9.73], [1.792, 1.322, 11.76], [3.808, 7.034, 6.263], [3.993, 3.264, 11.152], [8.995, 2.96, 13.961], [5.039, 7.69, 5.434], [7.637, 6.578, 12.541], [4.085, 6.936, 11.158], [9.751, 7.883, 14.641], [7.005, 1.442, 10.085], [5.262, 5.764, 11.096], [6.71, 7.757, 7.54], [0.316, 5.029, 7.445], [7.904, 0.46, 9.089], [5.701, 0.862, 10.889], [4.504, 6.445, 7.637], [2.979, 3.756, 7.34], [8.318, 7.079, 18.174], [4.455, 10.389, 10.288], [1.374, 6.093, 11.681], [4.164, 3.02, 8.164], [10.348, 5.622, 11.33], [9.174, 6.445, 12.094], [4.05, 3.232, 5.016], [2.06, 6.41, 9.239], [5.555, 2.891, 5.601], [9.244, 9.353, 14.302], [9.461, 0.794, 8.447], [3.743, 1.508, 8.573], [9.966, 0.881, 6.918], [8.097, 9.685, 10.108], [0.534, 10.145, 6.605], [2.902, 4.169, 5.749], [2.411, 9.718, 8.344], [5.987, 6.031, 9.665], [6.595, 4.036, 5.089], [4.35, 4.636, 11.862], [0.008, 2.388, 6.641], [7.912, 9.582, 15.315], [6.619, 5.451, 11.957], [2.259, 8.519, 11.175], [2.518, 2.783, 11.5], [0.559, 6.25, 8.456], [9.084, 4.483, 5.688], [7.649, 9.402, 11.662], [1.488, 8.949, 7.259], [4.338, 3.708, 9.608], [8.576, 0.774, 6.108], [6.12, 1.372, 5.426], [6.996, 5.216, 7.388], [7.029, 0.372, 6.362], [2.397, 6.993, 10.751], [2.605, 8.134, 6.373], [6.599, 0.377, 7.986], [6.583, 7.89, 5.916], [1.69, 2.344, 18.379], [0.181, 2.094, 19.796], [6.516, 5.634, 23.976], [1.598, 0.386, 22.17], [6.888, 2.2, 18.637], [2.708, 9.133, 22.452], [8.401, 5.117, 16.176], [9.374, 3.884, 21.971], [5.577, 3.802, 18.078], [4.364, 7.508, 19.876], [8.808, 9.622, 12.725], [9.614, 3.87, 19.868], [4.074, 2.136, 23.94], [1.889, 9.104, 18.358], [0.122, 0.383, 23.557], [4.128, 0.387, 21.976], [9.323, 2.136, 23.931], [2.711, 2.136, 22.46], [7.958, 5.633, 22.448], [9.321, 5.639, 23.927], [6.518, 9.129, 23.976], [8.17, 2.124, 20.349], [1.265, 2.134, 23.984], [5.373, 0.38, 23.561], [4.125, 3.883, 21.976], [0.6, 7.515, 18.638], [2.703, 0.532, 18.498], [6.844, 3.882, 22.169], [9.435, 7.258, 19.825], [5.372, 7.381, 23.554], [0.278, 1.946, 16.769], [5.372, 3.882, 23.562], [7.96, 2.133, 22.453], [8.161, 3.813, 18.448], [0.206, 5.602, 20.184], [1.595, 3.884, 22.17], [2.922, 4.025, 18.522], [2.85, 9.082, 20.285], [9.372, 7.383, 21.964], [6.844, 0.382, 22.166], [3.014, 5.718, 20.366], [2.969, 2.237, 20.309], [4.344, 3.937, 19.874], [0.12, 3.884, 23.559], [6.989, 5.519, 18.339], [2.708, 5.636, 22.454], [1.264, 5.636, 23.978], [9.376, 0.388, 21.969], [8.148, 5.623, 20.278], [4.122, 7.381, 21.97], [6.517, 2.13, 23.98], [4.26, 0.512, 19.773], [0.434, 4.129, 18.24], [8.157, 0.674, 18.18], [9.38, 0.405, 19.787], [5.211, 9.215, 19.262], [4.481, 0.822, 15.22], [1.824, 5.738, 16.577], [5.252, 1.055, 17.878], [0.12, 7.383, 23.551], [8.563, 9.089, 20.334], [1.591, 7.384, 22.159], [4.075, 9.132, 23.926], [7.958, 9.133, 22.446], [4.807, 2.467, 16.307], [3.255, 7.288, 18.233], [6.842, 7.383, 22.159], [1.266, 9.131, 23.976], [1.708, 5.745, 18.701], [9.324, 9.134, 23.921], [4.073, 5.636, 23.931], [2.819, 2.522, 16.542], [5.515, 5.81, 19.71], [5.036, 2.114, 11.619], [4.283, 8.162, 14.412], [7.2, 4.133, 14.72], [5.035, 4.14, 15.176], [8.824, 1.099, 16.132], [0.198, 10.085, 18.605], [1.068, 3.209, 14.059], [3.941, 6.176, 15.783], [5.504, 2.164, 20.142], [10.171, 4.099, 11.834], [3.901, 9.077, 12.498], [0.173, 4.315, 15.917], [4.948, 9.492, 16.428], [1.926, 0.833, 15.187], [8.122, 7.296, 15.967], [6.999, 2.371, 16.197], [2.61, 9.358, 16.502], [7.343, 6.399, 14.095], [2.614, 0.408, 12.815]]}, "structure_after_r2SCAN": {"cell_angstrom": [10.5, 10.5, 29.0], "elements": "O O Si O O O O Si Si O O Si O O O Si O O Si Si Si O O Si O O O Si O O Si Si O O O O O Si Si O O O Si Si O O Si O O Si O O O O O O O O O Si O Si Si O O O O Si Si O O Si Hf O O O Hf Hf O O O Hf O Hf O Hf Hf O O Hf Hf O O O O Hf O O O O Hf Hf O Hf Hf O O O O O O O O O Hf Hf Hf Hf O O O O O Hf O O Hf O O O O Hf O O O Hf Hf O O O Hf O O O O O O Gd O Gd O O La O O Gd La La La Gd O O O O", "tags": "10001011101011000110110111110011001110110101000100010101111001010000100011221212111121222222212221121212211211221112122212211111111212221122122111111111111111111111", "positions_angstrom": [[0.224, 1.819, 12.086], [0.514, 7.755, 7.815], [7.578, 5.099, 5.853], [5.448, 2.96, 7.207], [7.056, 8.224, 11.85], [6.96, 9.418, 5.636], [6.32, 10.567, 12.0], [10.378, 3.147, 12.998], [3.066, 0.271, 9.371], [1.35, 4.02, 5.269], [6.299, 7.342, 16.952], [0.034, 3.964, 6.253], [1.825, 0.773, 10.247], [10.457, 0.569, 14.625], [3.249, 5.728, 5.499], [6.077, 6.374, 8.107], [7.47, 6.648, 5.279], [10.06, 6.0, 9.72], [1.755, 1.504, 11.687], [3.808, 7.034, 6.263], [3.978, 3.395, 11.086], [9.063, 3.103, 13.966], [5.039, 7.69, 5.434], [7.632, 6.908, 12.58], [4.068, 7.043, 11.141], [10.019, 8.394, 14.502], [6.978, 1.596, 9.996], [5.277, 5.921, 11.124], [6.71, 7.757, 7.54], [0.316, 5.029, 7.445], [7.897, 0.556, 9.079], [5.694, 1.009, 10.837], [4.504, 6.445, 7.637], [2.979, 3.756, 7.34], [8.627, 7.639, 18.139], [4.476, 10.46, 10.284], [1.325, 6.338, 11.689], [4.164, 3.02, 8.164], [10.312, 5.816, 11.339], [9.143, 6.66, 12.082], [4.05, 3.232, 5.016], [2.058, 6.428, 9.241], [5.555, 2.891, 5.601], [9.462, 9.861, 14.248], [9.461, 0.794, 8.447], [3.743, 1.508, 8.573], [9.966, 0.881, 6.918], [8.113, 9.849, 10.133], [0.534, 10.145, 6.605], [2.902, 4.169, 5.749], [2.411, 9.718, 8.344], [6.017, 6.09, 9.682], [6.595, 4.036, 5.089], [4.396, 4.737, 11.806], [0.008, 2.388, 6.641], [8.179, 10.078, 15.32], [6.58, 5.762, 12.082], [2.311, 8.692, 11.02], [2.479, 2.956, 11.36], [0.559, 6.25, 8.456], [9.084, 4.483, 5.688], [7.694, 9.69, 11.704], [1.488, 8.949, 7.259], [4.37, 3.785, 9.547], [8.576, 0.774, 6.108], [6.12, 1.372, 5.426], [6.996, 5.216, 7.388], [7.029, 0.372, 6.362], [2.396, 7.134, 10.713], [2.605, 8.134, 6.373], [6.599, 0.377, 7.986], [6.583, 7.89, 5.916], [1.883, 3.023, 18.382], [0.371, 2.814, 19.763], [6.726, 6.374, 23.939], [1.806, 1.126, 22.133], [7.106, 2.934, 18.592], [2.918, 9.873, 22.415], [8.962, 5.577, 15.838], [9.583, 4.624, 21.935], [5.77, 4.561, 18.112], [4.518, 8.216, 19.87], [8.871, 10.029, 12.703], [9.806, 4.582, 19.816], [4.283, 2.876, 23.904], [2.113, 9.804, 18.367], [0.331, 1.122, 23.521], [4.336, 1.126, 21.939], [9.532, 2.875, 23.895], [2.92, 2.875, 22.424], [8.167, 6.373, 22.412], [9.53, 6.378, 23.891], [6.727, 9.869, 23.94], [8.374, 2.875, 20.304], [1.474, 2.874, 23.948], [5.582, 1.12, 23.524], [4.334, 4.623, 21.94], [0.84, 8.232, 18.644], [2.909, 1.24, 18.49], [7.053, 4.621, 22.133], [9.664, 7.982, 19.801], [5.581, 8.121, 23.518], [0.516, 2.509, 16.755], [5.581, 4.622, 23.525], [8.169, 2.873, 22.417], [8.338, 4.586, 18.408], [0.382, 6.299, 20.113], [1.804, 4.624, 22.134], [3.114, 4.711, 18.511], [3.06, 9.795, 20.266], [9.581, 8.122, 21.928], [7.054, 1.122, 22.13], [3.176, 6.449, 20.33], [3.178, 2.949, 20.282], [4.524, 4.641, 19.866], [0.329, 4.623, 23.523], [7.135, 6.245, 18.494], [2.917, 6.375, 22.418], [1.473, 6.376, 23.942], [9.585, 1.127, 21.933], [8.341, 6.371, 20.29], [4.332, 8.121, 21.934], [6.726, 2.87, 23.944], [4.466, 1.243, 19.754], [0.635, 4.795, 18.183], [8.354, 1.386, 18.183], [9.571, 1.122, 19.768], [5.36, 9.909, 19.165], [4.682, 1.456, 15.237], [2.077, 6.395, 16.547], [5.435, 1.758, 17.884], [0.328, 8.123, 23.515], [8.75, 9.805, 20.292], [1.8, 8.124, 22.123], [4.284, 9.871, 23.89], [8.167, 9.872, 22.41], [4.966, 3.085, 16.312], [3.456, 7.971, 18.213], [7.051, 8.123, 22.122], [1.475, 9.87, 23.94], [1.889, 6.429, 18.652], [9.533, 9.874, 23.885], [4.282, 6.376, 23.895], [2.985, 3.241, 16.488], [5.677, 6.536, 19.807], [4.975, 2.221, 11.564], [4.43, 8.606, 14.432], [7.455, 4.555, 14.688], [5.267, 4.714, 15.172], [9.05, 1.658, 16.078], [0.422, 10.781, 18.649], [1.176, 3.422, 13.922], [4.247, 6.749, 15.864], [5.703, 2.883, 20.102], [10.134, 4.309, 11.856], [3.901, 9.321, 12.495], [0.629, 4.83, 15.788], [5.22, 10.131, 16.511], [2.151, 1.387, 15.194], [8.474, 7.735, 15.923], [7.181, 3.002, 16.301], [2.875, 10.039, 16.533], [7.385, 6.876, 14.144], [2.601, 0.652, 12.778]]}, "run_times": ["melt and quench of 2 cells with the learned potential PET-MAD, 64 runs (164 atoms): 2,233 to 5,214 s each on 4 vCPUs (AMD EPYC, Intel Xeon).", "r²SCAN relaxation in VASP, 128 runs (164 atoms): 1,324 to 6,794 s each on 16 vCPUs (AMD EPYC, Intel Xeon).", "HSE06 single point in VASP, 4 runs (164 atoms): 1,535 to 2,508 s each on 16 vCPUs (AMD EPYC)."]}